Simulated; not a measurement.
{"formula": "C2H6Cd3I6N2O2", "space_group": "Pnnm", "property": "relaxed structure and formation energy", "method": {"name": "r²SCAN+rVV10", "program": "dft", "known_error": "On molecular and organic crystals with hydrogen in our tests, none with a Hubbard U, it put 14 formation energies 0.1 eV per atom below their measured enthalpies, and made volumes 5% too small, on average. Its competing phases and elements may have used any of our builds. Put on one zero, their energies agreed within 0.13 meV per atom in nine of ten, but about one magnetic run in fifty ended in another state."}, "notes": ["A learned potential took the relaxation's first steps, and DFT finished it. No distortion of lower symmetry was looked for, except any that an order of spins or orbitals brings, so the crystal may be unstable against one.", "The values with spin–orbit coupling rest on a further run, with no atom moved. All the others leave it out.", "The hull is built from a list of measured and predicted phases of these elements, in the same method. Most of those were relaxed by a learned potential and then loosely by DFT, which in a few left the potential's cell as it was.", "The formation energy leaves out zero-point energy, which matters with so much hydrogen, and in our tests those of compounds rich in N–H bonds lay 0.06 to 0.19 eV per atom below their measured enthalpies.", "An organic compound can lie far above the hull and still keep, since its bonds change only over high barriers.", "The groups are judged by their atoms' distances, and leave out bonds to metals.", "A label such as Cd1 counts that element's sites, in the structure's order.", "The formation energy is relative to hcp Cd, graphite, O₂ molecules, N₂ molecules, H₂ molecules and solid I₂.", "The gap in r²SCAN+rVV10 is typically 20 to 30% too narrow, by our tests.", "With spin–orbit coupling a gap in r²SCAN+rVV10 is usually too narrow, so it needn't be nearer the real one than the gap without."], "caution": "Some of these results are doubtful; see the notes after them.", "structure": {"cell": {"a": 13.898, "b": 15.538, "c": 4.215}, "sites": [["Cd", "2a", 0, 0, 0], ["Cd", "4g", 0.2627, 0.3903, 0], ["C", "4g", 0.0355, 0.3703, 0], ["O", "4g", 0.1005, 0.4259, 0], ["N", "4g", 0.0568, 0.6105, 0], ["H", "4g", 0.053, 0.3014, 0], ["H", "4g", 0.0783, 0.5476, 0], ["H", "4g", 0.1071, 0.6578, 0], ["I", "4g", 0.2146, 0.0281, 0], ["I", "4g", 0.2669, 0.7631, 0], ["I", "4g", 0.4768, 0.3652, 0]], "relaxed_in": "r²SCAN+rVV10", "before_relaxation": {"source": "a calculated one from the Materials Cloud three-dimensional crystals database, as copied in the data set Massive Atomic Diversity", "space_group": "Pnnm", "cell": {"a": 13.905, "b": 15.436, "c": 4.21}, "sites": [["Cd", "2a", 0, 0, 0], ["Cd", "4g", 0.2659, 0.3889, 0], ["C", "4g", 0.0372, 0.372, 0], ["O", "4g", 0.1031, 0.4279, 0], ["N", "4g", 0.055, 0.6085, 0], ["H", "4g", 0.055, 0.3019, 0], ["H", "4g", 0.077, 0.5441, 0], ["H", "4g", 0.1059, 0.6567, 0], ["I", "4g", 0.2115, 0.0259, 0], ["I", "4g", 0.2637, 0.7618, 0], ["I", "4g", 0.4782, 0.3657, 0]]}}, "values": {"formation_energy_eV_per_atom": -0.631, "energy_above_hull_meV_per_atom": 62, "cohesive_energy_eV_per_atom": 3.37, "band_gap_eV": 2.77, "gap_is_direct": false, "least_direct_gap_eV": 2.91, "density_g_per_cm3": 4.34, "volume_Å3_per_atom": 21.67, "magnetic_order": "none", "formation_energy_with_spin_orbit_eV_per_atom": -0.624, "band_gap_with_spin_orbit_eV": 2.63, "least_direct_gap_with_spin_orbit_eV": 2.77, "covalent_groups_of_non_metals_per_formula_unit": {"CH3NO": 2}, "dimensions_of_bonding": 1, "is_polar": false, "nearest_neighbours_Å": {"N–H": 1.01, "C–H": 1.1, "C–O": 1.25, "Cd–O": 2.32, "H–I": 2.76, "Cd–I": 2.92}, "neighbours": {"Cd1": "6 I (4 at 2.99 and 2 at 3.01 Å) [CdI₆ octahedron]", "Cd2": "1 O at 2.32 Å and 5 I (2 at 2.92, 1 at 3.00 and 2 at 3.02 Å) [CdOI₅ octahedron, angles 86 to 93°]", "C": "1 H at 1.10 Å, 1 O at 1.25 Å and 1 N at 1.32 Å (O–C–N 123°)", "O": "1 C at 1.25 Å and 1 Cd at 2.32 Å (C–O–Cd 123°)", "N": "2 H at 1.01 and 1.02 Å (119° apart) and 1 C at 1.32 Å", "H1": "1 C at 1.10 Å", "H2": "1 N at 1.02 Å, facing 1 O at 1.92 Å (N–H···O 172°)", "H3": "1 N at 1.01 Å, facing 1 I at 2.76 Å (N–H···I 170°)", "I1": "3 Cd (1 at 3.01 and 2 at 3.02 Å)", "I2": "1 H at 2.76 Å (bonded to another atom) and 2 Cd at 2.92 Å (Cd–I–Cd 92°)", "I3": "3 Cd (2 at 2.99 and 1 at 3.00 Å)"}, "shortest_distances_of_other_pairs_Å": {"Cd–C": 3.17}, "lowest_mixture_of_other_formulas": [{"formula": "NH4I", "space_group": "P4/nmm", "share_of_atoms": 0.381, "formation_energy_eV_per_atom": -0.499, "structure_is_from": "the Materials Project"}, {"formula": "CdI2", "space_group": "P6_3mc", "share_of_atoms": 0.318, "formation_energy_eV_per_atom": -0.71, "structure_is_from": "the Materials Project"}, {"formula": "CdCO3", "space_group": "R-3c", "share_of_atoms": 0.159, "formation_energy_eV_per_atom": -1.547, "structure_is_from": "the Materials Project"}, {"formula": "C", "share_of_atoms": 0.064}, {"formula": "Cd(NH3)2I2", "space_group": "C2/m", "share_of_atoms": 0.058, "formation_energy_eV_per_atom": -0.53, "structure_is_by_analogy": true}, {"formula": "N2", "space_group": "P4_2/mnm", "share_of_atoms": 0.021, "formation_energy_eV_per_atom": -0.047, "structure_is_from": "the Materials Project"}], "energy_above_that_mixture_meV_per_atom": 62}, "notes_on_the_results": {"notes": ["Through its 6 I, Cd1 shares edges with 6 Cd. Through its 1 O and 5 I, Cd2 shares edges with 4 Cd. That count leaves out C and N.", "The strongest bonds, judged by their lengths, form chains, and the shortest contact between those is O–H at 1.92 Å. Between atoms other than H it is O–N at 2.93 Å.", "No other structure of this formula was found to lie lower.", "No moments survive from a start with parallel spins.", "The band gap is indirect, from Γ to the zone-boundary point k = (0, 0.5, 0.5). The least direct gap lies at Γ. Here k is in the reciprocal axes of the conventional cell.", "Its band edges weren't searched for again with spin–orbit coupling, so its gap with that may be too wide."]}, "run_times": {"relaxation_and_ground_state": ["The learned potential PET-MAD, first guess at the structure, which DFT may not use (42 atoms): 23 s on 4 vCPUs (AMD EPYC).", "r²SCAN+rVV10 single point (42 atoms, 12 k-points, spin-polarised): 34 s on 16 vCPUs (Intel Xeon).", "r²SCAN+rVV10 single point (42 atoms, 8 k-points): 41 s on 4 vCPUs (Intel Xeon).", "r²SCAN+rVV10 relaxation, 2 runs (42 atoms): 48 s (12 k-points, 9 steps) and 64 s (60 k-points, 2 steps) on 16 vCPUs (Intel Xeon).", "r²SCAN+rVV10 single point with band energies, 3 runs (42 atoms, 12 k-points): from 25 s (bands at 10 k-points) to 75 s (bands at 30 k-points) on 16 vCPUs (Intel Xeon), summing to 2.1 min.", "r²SCAN+rVV10+SOC single point with band energies (42 atoms, 8 k-points, bands at 9 k-points): 34 s on 16 vCPUs (AMD EPYC).", "Together these used 86 vCPU-minutes."]}}